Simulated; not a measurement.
{"formula": "Hf7TiO16", "space_group": "P1", "property": "surface energy and band edges", "of": {"face": "(0 0 1)", "terminations": ["2 O, with 2 O at 0.48 Å, 2 Hf at 1.02 Å, 2 Hf at 1.35 Å, 2 O at 1.90 Å, 2 O at 2.36 Å, 2 O at 2.64 Å, 2 O at 3.12 Å and 2 Hf at 3.65 Å beneath it as cut", "2 O, with 2 O at 0.45 Å and HfTi at 0.95 Å beneath it as cut"]}, "method": {"name": "r²SCAN on a slab", "program": "dft"}, "notes": ["The cut breaks 19.9 Hf–O (2.14 to 2.31 Å) and 4.0 Ti–O (2.03 to 2.24 Å) bonds per nm², for the two new faces together.", "The slab's two sides differ, so its energy and stress are their means, and any pair of numbers is in the order of the terminations.", "The slab is bare and stoichiometric. A learned potential (PET-OMat) chose its cut.", "The values leave out spin–orbit coupling.", "The remaining notes are on the crystal's structure and ground state.", "In a wide-gap oxide of Ti, V, Nb, Ta, Mo or W, the gap in r²SCAN is typically 0 to 15% below the measured edge of absorption, by our tests."], "caution": "Some of these results are doubtful; see the notes after them.", "values": {"mean_surface_energy_J_per_m2": null, "ionisation_energy_eV": null, "electron_affinity_eV": null}, "structure": {"cell": {"a": 7.06, "b": 7.124, "c": 7.235, "alpha": 118.87, "beta": 119.17, "gamma": 90.49}, "sites": [["Hf", "1a", 0, 0, 0], ["Hf", "1a", 0.0075, 0.5163, 0.0634], ["Hf", "1a", 0.0269, 0.5351, 0.5632], ["Hf", "1a", 0.4781, 0.4805, 0.4979], ["Hf", "1a", 0.4913, 0.5043, 0.9958], ["Hf", "1a", 0.5164, 0.0303, 0.5565], ["Hf", "1a", 0.9709, 0.9864, 0.4948], ["Ti", "1a", 0.5167, 0.0335, 0.071], ["O", "1a", 0.0901, 0.3517, 0.2545], ["O", "1a", 0.1578, 0.5201, 0.8902], ["O", "1a", 0.1704, 0.915, 0.8098], ["O", "1a", 0.2937, 0.1664, 0.6597], ["O", "1a", 0.3516, 0.706, 0.3921], ["O", "1a", 0.3646, 0.1249, 0.3001], ["O", "1a", 0.3793, 0.6273, 0.7487], ["O", "1a", 0.4819, 0.3355, 0.1593], ["O", "1a", 0.5891, 0.8594, 0.2433], ["O", "1a", 0.6491, 0.0246, 0.9026], ["O", "1a", 0.6568, 0.4096, 0.7998], ["O", "1a", 0.8001, 0.6686, 0.6678], ["O", "1a", 0.8363, 0.2129, 0.3938], ["O", "1a", 0.8638, 0.6293, 0.3029], ["O", "1a", 0.8755, 0.1294, 0.7555], ["O", "1a", 0.9851, 0.8443, 0.1669]], "relaxed_in": "r²SCAN", "starting_structure": "an ordered model of a disordered alloy, made by putting other elements into a structure from the Materials Project or the Crystallography Open Database and relaxing it with the learned potential PET-OMat", "slab": {"atoms": 72, "thickness_A": 15.7, "surface_cell": {"a": 7.06, "b": 7.12, "gamma": 90.5}}}, "ground_state": {"method": "r²SCAN", "program": "dft", "energy_above_hull_meV_per_atom": 38, "magnetic_order": "none"}, "notes_on_the_results": {"notes": ["As cut, the slab has an electric field inside, from a polar cut or from charge that passes between its sides, and it wasn't relaxed. Another termination of this face needn't have one. Such a field tilts a slab's levels, and makes its energy depend on its thickness. So its figures are unreliable, and none is given as a value."], "on_the_method": {"known_error": "None applies, since it gives no value."}}, "run_times": {"this_property": ["The learned potential PET-OMat, first guess at the structure, which DFT may not use (24 atoms): 14 s on 4 vCPUs (AMD EPYC).", "The learned potential PET-OMat, screening and relaxations of candidate slabs, 5 runs (at most 128 atoms): from 2.8 min to 6.6 min (both of those: 1 face) on 16 vCPUs, summing to 25 min.", "r²SCAN single point, 33 runs: from 23 s (96 atoms, 2 k-points, cell with vacuum) to 21 min (144 atoms, 40 k-points, cell with vacuum) on 16 vCPUs, summing to 2.6 h.", "r²SCAN single point, 7 runs: from 28 s (24 atoms, 45 k-points) to 4.4 min (96 atoms, 6 k-points, cell with vacuum) on 4 vCPUs, summing to 8.7 min.", "r²SCAN relaxation in a fixed cell (96 atoms, 6 k-points, cell with vacuum, 7 steps): 7 s on one H100 GPU.", "r²SCAN relaxation in a fixed cell (144 atoms, 6 k-points, cell with vacuum, 8 steps): 6.7 min on 16 vCPUs (Intel Xeon).", "r²SCAN single point with band energies (144 atoms, 6 k-points, bands at 17 k-points, cell with vacuum): 5.6 min on 16 vCPUs (AMD EPYC).", "r²SCAN single point with band energies (24 atoms, 3×3×3 k-mesh, bands at 1 k-point): 28 s on 4 vCPUs (AMD EPYC).", "HSE06 single point with band energies (24 atoms, 3×3×3 k-mesh, bands at 2 k-points): 59 s on 16 vCPUs (AMD EPYC).", "HSE06 single point (96 atoms, 2 k-points, cell with vacuum): 62 min on 16 vCPUs (AMD EPYC).", "Together these used 68 vCPU-hours and 7 s of an H100.", "These runs were for 12 cuts of its faces together."]}}